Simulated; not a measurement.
{"formula": "CaAgP", "space_group": "P-62m", "property": "electron–phonon coupling and superconductivity", "method": {"name": "An attempt at harmonic phonons and their coupling to the electrons by linear response in r²SCAN, without spin–orbit coupling", "program": "dft", "known_error": "In our tests on 39 superconductors it gave 0.3 to 5.5 times the measured transition temperature, and typically 1.3 times, on 20 its λ was typically 1.5 times the value inferred from experiment, and a few metals that hardly superconduct, or don't, got transitions of up to 12 K."}, "caution": "The crystal's structure or ground state is in some doubt; see the notes after the results.", "values": {"electron_phonon_coupling_lambda": null, "superconducting_temperature_K": null}, "structure": {"cell": {"a": 7.031, "c": 4.184}, "sites": [["Ca", "3f", 0.4119, 0, 0], ["Ag", "3g", 0.7482, 0, 0.5], ["P", "1a", 0, 0, 0], ["P", "2d", "1/3", "2/3", 0.5]], "relaxed_in": "r²SCAN", "starting_structure": "a measured one from the Crystallography Open Database"}, "ground_state": {"method": "r²SCAN", "program": "dft", "energy_above_hull_meV_per_atom": 0, "magnetic_order": "none"}, "notes_on_the_results": {"notes": ["No value is given. On its mesh of k-points, and without spin–orbit coupling, r²SCAN gives it a gap of about 0.2 eV, so the linear response wasn't started. The crystal may be a semiconductor, or a semimetal whose small pockets that mesh misses.", "The remaining notes are on the crystal's structure and ground state.", "The ground state's bands, in r²SCAN, touch or overlap only slightly, and that functional can close a real gap."]}, "run_times": {"this_property": ["r²SCAN single point, 3 runs (9 atoms): from 9 s (96 k-points) to 17 s (360 k-points) on 4 vCPUs (AMD EPYC), summing to 37 s.", "r²SCAN relaxation (9 atoms, 112 k-points, 2 steps): 9 s on 4 vCPUs (AMD EPYC).", "Together these used 3.1 vCPU-minutes."]}}